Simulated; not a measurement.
{"formula": "VMn3Ir4", "space_group": "Pmmm", "property": "relaxed structure and formation energy", "method": {"name": "r²SCAN", "program": "dft", "known_error": "On magnetic metals in our tests, it missed measured formation enthalpies by 0.08 eV per atom and volumes by 2% on average. Its competing phases and elements may have used any of our builds. Put on one zero, their energies agreed within 0.13 meV per atom in nine of ten, but about one magnetic run in fifty ended in another state."}, "notes": ["A learned potential took the relaxation's first steps, and DFT finished it. No distortion of lower symmetry was looked for, except any that an order of spins or orbitals brings, so the crystal may be unstable against one.", "The values with spin–orbit coupling rest on a further run, with no atom moved and the spins started along c. All the others leave it out.", "The hull is built from a list of measured and predicted phases of these elements, in the same method. Most of those were relaxed by a learned potential and then loosely by DFT, which in a few left the potential's cell as it was.", "In our tests the cohesive energies of 22 transition metals missed by 0.4 eV per atom on average, and a compound carries its elements' errors in proportion.", "The states at the Fermi level are averaged over about 0.1 eV.", "A label such as Mn1 counts that element's sites, in the structure's order.", "The formation energy is relative to bcc V, antiferromagnetic δ-Mn (lower in r²SCAN than its usual form) and fcc Ir.", "Our list of phases has no other structure of this formula, so none was compared.", "r²SCAN can give a metal moments that are too large, or that the real one lacks, and can choose the wrong order.", "r²SCAN's large moments on Mn made several metals' volumes over 5% too large in our tests."], "structure": {"cell": {"a": 3.548, "b": 3.925, "c": 7.852}, "sites": [["V", "1a", 0, 0, 0], ["Mn", "1c", 0, 0, 0.5], ["Mn", "2r", 0, 0.5, 0.2549], ["Ir", "1f", 0.5, 0.5, 0], ["Ir", "1h", 0.5, 0.5, 0.5], ["Ir", "2s", 0.5, 0, 0.2452]], "relaxed_in": "r²SCAN", "before_relaxation": {"source": "a calculated one from the Alexandria database", "space_group": "Pmmm", "cell": {"a": 3.674, "b": 3.844, "c": 7.681}, "sites": [["V", "1a", 0, 0, 0], ["Mn", "1c", 0, 0, 0.5], ["Mn", "2r", 0, 0.5, 0.2509], ["Ir", "1f", 0.5, 0.5, 0], ["Ir", "1h", 0.5, 0.5, 0.5], ["Ir", "2s", 0.5, 0, 0.2509]]}}, "values": {"formation_energy_eV_per_atom": -0.493, "energy_above_hull_meV_per_atom": 12, "cohesive_energy_eV_per_atom": 5.85, "band_gap_eV": 0.0, "states_at_fermi_level_per_eV_per_atom": 0.52, "unenhanced_sommerfeld_coefficient_mJ_per_K2_per_mol_of_atoms": 1.24, "density_g_per_cm3": 14.95, "volume_Å3_per_atom": 13.67, "magnetic_order": "antiferromagnetic", "kind_of_order_is_decided_in_this_method": true, "net_moment_μB_per_formula_unit": 0.0, "formation_energy_with_spin_orbit_eV_per_atom": -0.492, "band_gap_with_spin_orbit_eV": 0.0, "states_at_fermi_level_with_spin_orbit_per_eV_per_atom": 0.53, "dimensions_of_bonding": 3, "is_polar": false, "nearest_neighbours_Å": {"Mn–Ir": 2.62, "V–Ir": 2.62}, "neighbours": {"V": "8 Ir (4 at 2.62 and 4 at 2.65 Å) and 4 Mn at 2.80 Å [cuboctahedron]", "Mn1": "8 Ir (4 at 2.65 and 4 at 2.67 Å) and 4 Mn at 2.75 Å [cuboctahedron]", "Mn2": "8 Ir (2 at 2.62, 4 at 2.65 and 2 at 2.67 Å), 2 Mn at 2.75 Å and 2 V at 2.80 Å [cuboctahedron]", "Ir1": "4 V at 2.65 Å, 4 Mn at 2.67 Å and 4 Ir at 2.75 Å [cuboctahedron]", "Ir2": "8 Mn (4 at 2.62 and 4 at 2.65 Å) and 4 Ir at 2.80 Å [cuboctahedron]", "Ir3": "2 V at 2.62 Å, 6 Mn (4 at 2.65 and 2 at 2.67 Å) and 4 Ir (2 at 2.75 and 2 at 2.80 Å) [cuboctahedron]"}, "shortest_distances_of_other_pairs_Å": {"V–V": 3.55}, "lowest_mixture_of_other_formulas": [{"formula": "MnIr", "space_group": "P4/mmm", "share_of_atoms": 0.75, "formation_energy_eV_per_atom": -0.471, "structure_is_by_analogy": true}, {"formula": "VIr", "space_group": "Cmmm", "share_of_atoms": 0.25, "formation_energy_eV_per_atom": -0.605, "structure_is_from": "the Materials Project"}], "energy_above_that_mixture_meV_per_atom": 12}, "run_times": {"relaxation_and_ground_state": ["The learned potential PET-OMat, first guess at the structure, which DFT may not use (8 atoms): 7 s on 4 vCPUs (Intel Xeon).", "r²SCAN single point, 2 runs (8 atoms, spin-polarised): 37 s (100 k-points) and 1.9 min (384 k-points, light settings) on 4 vCPUs (AMD EPYC).", "r²SCAN relaxation, 5 runs (spin-polarised): from 17 s (8 atoms, 392 k-points, 7 steps) to 42 s (16 atoms, 392 k-points, 4 steps) on 16 vCPUs (AMD EPYC), summing to 2.2 min.", "r²SCAN single point, 3 runs (8 atoms, 384 k-points, spin-polarised, light settings): 15 to 28 s each on 4 vCPUs (AMD EPYC), summing to 59 s.", "r²SCAN single point, 17 runs (spin-polarised): from 9 s (8 atoms, 800 k-points) to 32 s (16 atoms, 392 k-points) on 16 vCPUs (AMD EPYC), summing to 5.0 min.", "r²SCAN single point with band energies (16 atoms, 392 k-points, bands at 212 k-points, spin-polarised): 58 s on 16 vCPUs (AMD EPYC).", "r²SCAN single point with density of states (16 atoms, 98 k-points, 784-point k-mesh for the density of states, spin-polarised): 25 s on 16 vCPUs (AMD EPYC).", "r²SCAN+SOC single point with density of states (16 atoms, 98 k-points, 784-point k-mesh for the density of states): 1.8 min on 16 vCPUs (AMD EPYC).", "Together these used 3.0 vCPU-hours."]}}